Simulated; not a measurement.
{"material": "amorphous SiO₂/largely crystalline HfO₂ with an oxide layer of 50% Na and 50% Nb", "family": "dipole layers between amorphous silica and largely crystalline hafnia", "design": {"dopant": "Na", "codopant": "Nb", "share": 50}, "added_cations_1e14_per_cm2": {"Na": 3.63, "Nb": 3.63}, "method": "Learned potentials made this structure. NEP89 quenched the two films, and PET-MAD relaxed them, and then, with every mass set to 25 u, melted the middle of the stack at 5000 K, held it at 3200 K for 4.5 ps, cooled it to 1400 K in 9 ps and then to 100 K, and relaxed it. r²SCAN at 500 eV (PAW, Γ point, dipole correction) then relaxed it for up to 12 steps, towards 0.12 eV/Å. Atoms tagged 0 stayed where the potentials put them, and those tagged 2 moved as one body. The undoped stacks' and crystalline oxides' values were calculated beforehand in the DFT code, with the same PAW files. A threshold shift is the vacuum step of a blank, which is the same stack with a layer of HfO₂, less this stack's.", "check_against_measurements": "This method missed its check: for six elements, differences between mean shifts were 0.32 V off, where 0.25 was allowed and predicting no change gives 0.44. That supports a large change's direction, and not its size. The other quantities are unchecked. No measured shift was compared for Na. No measured shift was compared for Nb.", "limits": "There is no silicon channel, gate metal or fixed charge, and the layer was put at the interface by hand. The potentials have no explicit long-range electrostatics. PET-MAD's energies favour large dipoles more than r²SCAN's do, so it probably exaggerates differences between layers. The slab's free faces can set its gap. The melt's height is fixed by an assumed volume for each oxide, which the added thickness mostly repeats.", "note": "This is one small glass. Its step scatters from glass to glass by 0.6 to 1.2 V, depending on the layer, so only the mean of many is a prediction. A state's shares are as the DFT code divides it among the atoms, and another division would give other shares.", "zero_of_the_shifts": "The blank only adds HfO₂ to HfO₂, which should shift nothing, yet its vacuum step lies 0.26 ± 0.05 V from that of the stack with no layer, for an unknown cause. So the zero of these shifts is unsure by about that much, and those from the blank were mostly more negative than the measured ones.", "threshold_shift_of_all_cells_V": {"mean": -1.181, "standard_error": 0.086, "cells": 126, "mean_from_the_stack_with_no_layer": -0.92}, "r2SCAN": {"vacuum_step_hafnia_less_silica_eV": -0.193, "slab_gap_eV": 3.772, "highest_filled_state_shares": {"O": 0.95, "Si": 0.0, "Hf": 0.05, "Na": 0.0, "Nb": 0.0}, "lowest_empty_state_shares": {"O": 0.33, "Si": 0.01, "Hf": 0.01, "Na": 0.01, "Nb": 0.65}, "threshold_shift_V": -1.484, "largest_force_left_eV_per_angstrom": 0.313, "dopants": {"Na": {"effective_coordination_number": 3.94, "oxygen_bond_angstrom": 2.363, "share_of_its_oxygens_on_Si": 0.07, "share_of_its_oxygens_on_Hf": 0.57}, "Nb": {"effective_coordination_number": 4.14, "oxygen_bond_angstrom": 1.885, "share_of_its_oxygens_on_Si": 0.14, "share_of_its_oxygens_on_Hf": 0.43}}, "Si_O_Si_bridges": 47, "oxygens_on_one_Si": 2, "O_O_bonds": 0}, "structure_from_the_learned_potentials": {"cell_angstrom": [10.5, 10.5, 29.0], "elements": "O O O O Si O O Si Si Si O O Si O O O O Si Si O O O O O Si Si O Si O O O O O Si Si Si O Si Si Si Si O O O O O O Si O O O O O O O O O O Si Si Si O O Si O O Si O O O Si O O O Hf O O Hf O O O Hf O O Hf O Hf Hf O O O O Hf Hf Hf O O O Hf Hf O O O O O O O Hf Hf Hf Hf O O Hf Hf O O O O Hf O O Hf Hf O Hf O Hf O O O Hf O O O O O O Hf O O O O O Na O Nb O Nb Nb Na O O O Na Na O O O O O O O Nb", "tags": "01001011111001110110111010011010100000000111001001101010000100000110111021211212122221222112111221122222221111111222111112112112121212122222121111111111111111111111", "positions_angstrom": [[6.782, 2.084, 7.491], [9.498, 8.41, 10.548], [2.41, 1.189, 8.288], [6.141, 0.869, 5.251], [1.188, 6.415, 12.004], [6.708, 7.78, 6.519], [5.3, 7.631, 12.192], [10.362, 0.858, 11.504], [10.312, 5.253, 9.756], [6.572, 8.508, 11.786], [2.53, 3.022, 11.731], [4.824, 8.987, 5.372], [7.979, 6.825, 6.937], [5.192, 2.238, 11.924], [4.472, 5.881, 10.324], [0.861, 6.3, 10.424], [10.348, 5.186, 8.173], [2.426, 0.364, 9.681], [8.43, 7.408, 9.828], [9.706, 1.882, 7.893], [1.239, 0.656, 10.725], [3.533, 0.966, 14.085], [8.841, 5.86, 10.264], [5.014, 4.557, 7.688], [6.361, 1.154, 11.5], [10.426, 5.354, 6.557], [1.465, 5.712, 6.105], [0.984, 3.476, 11.799], [2.254, 9.311, 9.263], [2.702, 5.34, 8.383], [0.208, 3.811, 10.394], [10.083, 3.88, 6.001], [0.087, 2.224, 12.4], [9.359, 0.531, 8.728], [7.016, 2.098, 5.878], [4.957, 0.007, 5.979], [5.346, 5.989, 5.429], [6.513, 0.741, 8.348], [1.21, 9.049, 8.011], [5.143, 7.518, 6.039], [9.977, 2.309, 6.347], [6.978, 7.894, 10.325], [10.081, 10.073, 12.503], [0.905, 4.9, 12.64], [9.336, 6.486, 6.062], [7.905, 10.429, 8.366], [3.696, 0.906, 10.476], [2.366, 6.455, 7.256], [0.948, 1.643, 6.012], [6.185, 10.059, 11.857], [6.322, 1.209, 9.877], [7.331, 5.355, 7.127], [0.066, 7.41, 12.731], [8.602, 1.874, 5.538], [4.071, 3.436, 9.731], [1.222, 7.476, 7.801], [6.362, 3.542, 5.478], [3.753, 7.246, 6.902], [2.174, 0.802, 6.692], [4.257, 6.407, 11.903], [5.979, 4.816, 6.408], [10.334, 9.829, 8.286], [5.356, 10.391, 7.577], [4.13, 4.898, 9.004], [1.809, 9.721, 6.664], [2.698, 6.937, 12.104], [3.878, 2.448, 10.991], [3.577, 0.885, 5.871], [9.293, 0.903, 10.302], [8.379, 3.844, 14.438], [9.547, 8.574, 12.157], [8.545, 7.534, 8.257], [7.637, 5.604, 21.922], [6.389, 1.88, 15.027], [2.385, 6.723, 22.219], [4.476, 7.593, 17.883], [9.428, 1.28, 15.097], [9.387, 1.471, 22.22], [9.348, 1.729, 20.119], [7.635, 8.13, 21.73], [0.501, 4.512, 17.93], [4.135, 4.139, 23.319], [4.127, 2.883, 21.736], [5.885, 8.095, 23.682], [2.385, 1.474, 22.22], [2.693, 5.765, 16.179], [5.887, 6.722, 22.214], [4.134, 9.388, 23.317], [2.388, 5.289, 23.749], [2.303, 4.229, 19.715], [4.475, 5.412, 13.15], [0.632, 8.129, 21.733], [7.582, 8.449, 19.618], [2.107, 0.439, 18.199], [4.204, 3.23, 19.499], [5.888, 5.287, 23.743], [0.633, 2.88, 21.738], [5.887, 9.579, 19.877], [5.943, 0.58, 18.364], [5.886, 1.472, 22.219], [9.386, 2.844, 23.691], [2.383, 8.096, 23.688], [5.885, 0.036, 23.746], [2.386, 0.038, 23.747], [4.135, 0.357, 21.927], [7.635, 2.88, 21.735], [4.13, 4.918, 18.271], [9.36, 5.77, 18.52], [7.635, 3.172, 19.631], [0.613, 3.118, 19.583], [4.089, 8.556, 19.691], [7.694, 1.868, 18.083], [4.38, 7.617, 15.003], [0.635, 9.385, 23.318], [7.636, 9.384, 23.316], [9.386, 0.034, 23.747], [9.326, 9.522, 19.946], [2.246, 9.5, 19.812], [5.847, 7.034, 20.057], [9.279, 0.482, 18.502], [9.384, 6.983, 20.123], [7.636, 0.355, 21.929], [2.21, 5.695, 18.262], [5.971, 5.835, 18.379], [9.385, 8.093, 23.685], [0.571, 8.395, 19.589], [0.525, 7.012, 18.11], [7.637, 4.138, 23.316], [5.903, 1.758, 20.084], [9.385, 5.287, 23.745], [0.41, 9.805, 18.034], [0.636, 4.136, 23.322], [2.426, 1.731, 19.837], [5.884, 2.847, 23.687], [7.684, 1.612, 12.315], [0.636, 0.353, 21.928], [0.638, 5.602, 21.929], [2.384, 2.847, 23.692], [9.388, 6.721, 22.216], [4.127, 8.132, 21.733], [9.401, 4.278, 19.915], [4.135, 5.606, 21.928], [0.396, 1.798, 18.073], [7.613, 9.855, 18.055], [6.745, 3.594, 16.367], [7.684, 4.605, 18.068], [8.047, 2.076, 14.216], [4.055, 10.147, 18.327], [4.158, 8.831, 16.385], [4.256, 1.691, 15.502], [0.394, 2.964, 16.135], [4.195, 3.605, 15.172], [5.749, 5.627, 16.236], [2.462, 6.98, 19.92], [1.298, 0.178, 14.849], [8.505, 5.657, 13.238], [4.841, 2.263, 17.81], [2.615, 1.52, 16.522], [7.714, 7.082, 18.138], [2.442, 9.326, 16.375], [5.938, 4.315, 19.846], [8.002, 8.247, 12.674], [5.219, 10.422, 16.189], [4.242, 5.53, 15.182]]}, "structure_after_r2SCAN": {"cell_angstrom": [10.5, 10.5, 29.0], "elements": "O O O O Si O O Si Si Si O O Si O O O O Si Si O O O O O Si Si O Si O O O O O Si Si Si O Si Si Si Si O O O O O O Si O O O O O O O O O O Si Si Si O O Si O O Si O O O Si O O O Hf O O Hf O O O Hf O O Hf O Hf Hf O O O O Hf Hf Hf O O O Hf Hf O O O O O O O Hf Hf Hf Hf O O Hf Hf O O O O Hf O O Hf Hf O Hf O Hf O O O Hf O O O O O O Hf O O O O O Na O Nb O Nb Nb Na O O O Na Na O O O O O O O Nb", "tags": "01001011111001110110111010011010100000000111001001101010000100000110111021211212122221222112111221122222221111111222111112112112121212122222121111111111111111111111", "positions_angstrom": [[6.782, 2.084, 7.491], [9.447, 8.409, 10.54], [2.41, 1.189, 8.288], [6.141, 0.869, 5.251], [1.167, 6.446, 11.973], [6.708, 7.78, 6.519], [5.364, 7.443, 12.246], [10.353, 0.872, 11.5], [10.252, 5.242, 9.76], [6.528, 8.444, 11.772], [2.483, 3.0, 11.667], [4.824, 8.987, 5.372], [7.979, 6.825, 6.937], [5.168, 2.189, 11.929], [4.493, 5.968, 10.205], [0.792, 6.301, 10.407], [10.348, 5.186, 8.173], [2.414, 0.359, 9.683], [8.394, 7.388, 9.827], [9.706, 1.882, 7.893], [1.214, 0.642, 10.703], [3.04, 0.657, 13.479], [8.777, 5.837, 10.204], [5.014, 4.557, 7.688], [6.279, 1.051, 11.503], [10.426, 5.354, 6.557], [1.465, 5.712, 6.105], [0.959, 3.492, 11.794], [2.264, 9.31, 9.249], [2.702, 5.34, 8.383], [0.152, 3.807, 10.405], [10.083, 3.88, 6.001], [0.083, 2.222, 12.42], [9.359, 0.531, 8.728], [7.016, 2.098, 5.878], [4.957, 0.007, 5.979], [5.346, 5.989, 5.429], [6.513, 0.741, 8.348], [1.21, 9.049, 8.011], [5.143, 7.518, 6.039], [9.977, 2.309, 6.347], [6.935, 7.88, 10.296], [10.04, 10.083, 12.488], [0.982, 4.922, 12.62], [9.336, 6.486, 6.062], [7.905, 10.429, 8.366], [3.694, 0.913, 10.442], [2.366, 6.455, 7.256], [0.948, 1.643, 6.012], [5.997, 9.958, 11.802], [6.311, 1.175, 9.882], [7.331, 5.355, 7.127], [0.087, 7.47, 12.704], [8.602, 1.874, 5.538], [4.104, 3.463, 9.766], [1.222, 7.476, 7.801], [6.362, 3.542, 5.478], [3.753, 7.246, 6.902], [2.174, 0.802, 6.692], [4.2, 6.385, 11.788], [5.979, 4.816, 6.408], [10.334, 9.829, 8.286], [5.356, 10.391, 7.577], [4.13, 4.898, 9.004], [1.809, 9.721, 6.664], [2.68, 7.01, 11.957], [3.86, 2.443, 10.997], [3.577, 0.885, 5.871], [9.284, 0.928, 10.296], [8.118, 3.372, 14.676], [9.505, 8.565, 12.146], [8.545, 7.534, 8.257], [7.132, 5.302, 21.348], [5.896, 1.537, 14.7], [1.88, 6.421, 21.645], [3.949, 7.211, 17.364], [8.814, 0.652, 15.402], [8.882, 1.17, 21.646], [8.827, 1.427, 19.467], [7.13, 7.828, 21.156], [0.006, 4.225, 17.414], [3.63, 3.838, 22.745], [3.622, 2.581, 21.162], [5.381, 7.794, 23.108], [1.88, 1.172, 21.646], [2.156, 5.429, 15.648], [5.382, 6.42, 21.64], [3.63, 9.087, 22.743], [1.883, 4.987, 23.175], [1.815, 3.931, 19.168], [4.228, 5.14, 12.819], [0.128, 7.828, 21.159], [7.099, 8.158, 19.015], [1.614, 0.151, 17.693], [3.684, 2.909, 18.96], [5.384, 4.986, 23.169], [0.129, 2.578, 21.164], [5.381, 9.263, 19.312], [5.418, 0.24, 17.835], [5.382, 1.17, 21.645], [8.882, 2.542, 23.117], [1.878, 7.794, 23.114], [5.381, -0.266, 23.172], [1.882, -0.264, 23.173], [3.63, 0.055, 21.353], [7.13, 2.578, 21.161], [3.648, 4.556, 17.658], [8.871, 5.445, 18.007], [7.154, 2.845, 19.083], [0.104, 2.82, 19.043], [3.572, 8.23, 19.142], [7.103, 1.582, 17.493], [3.931, 7.211, 14.55], [0.131, 9.083, 22.744], [7.132, 9.082, 22.742], [8.882, -0.267, 23.173], [8.815, 9.252, 19.249], [1.735, 9.203, 19.263], [5.366, 6.732, 19.496], [8.774, 0.221, 17.706], [8.856, 6.719, 19.553], [7.132, 0.053, 21.355], [1.721, 5.397, 17.729], [5.47, 5.514, 17.879], [8.88, 7.791, 23.111], [0.039, 8.129, 19.009], [0.022, 6.713, 17.568], [7.133, 3.836, 22.741], [5.393, 1.446, 19.519], [8.88, 4.985, 23.171], [-0.046, 9.518, 17.426], [0.132, 3.835, 22.748], [1.94, 1.427, 19.316], [5.38, 2.546, 23.113], [7.614, 1.383, 12.371], [0.132, 0.052, 21.354], [0.133, 5.3, 21.355], [1.88, 2.545, 23.118], [8.883, 6.419, 21.642], [3.622, 7.83, 21.159], [8.906, 3.991, 19.408], [3.63, 5.304, 21.354], [-0.026, 1.526, 17.524], [7.065, 9.545, 17.434], [5.879, 3.136, 16.164], [7.196, 4.3, 17.546], [7.674, 1.67, 14.329], [3.543, 9.767, 17.73], [3.635, 8.466, 15.87], [3.712, 1.298, 14.953], [0.033, 2.782, 15.621], [3.706, 3.244, 14.729], [5.377, 5.293, 15.708], [1.991, 6.675, 19.362], [0.749, -0.245, 14.51], [7.373, 5.706, 14.644], [4.225, 1.875, 17.272], [2.062, 1.102, 15.906], [7.229, 6.774, 17.516], [1.914, 8.862, 15.788], [5.429, 3.989, 19.29], [7.955, 8.308, 12.663], [4.659, 10.067, 15.594], [3.771, 5.155, 14.769]]}, "run_times": ["melt and quench of 2 cells with the learned potential PET-MAD, 64 runs (164 atoms): 2,143 to 8,063 s each on 4 vCPUs (AMD EPYC, Intel Xeon).", "r²SCAN relaxation, 127 runs (164 atoms): 98 to 1,112 s each on 16 vCPUs (AMD EPYC, Intel Xeon).", "HSE06 single point, 3 runs (164 atoms): 463 to 929 s each on 16 vCPUs (AMD EPYC, Intel Xeon)."]}